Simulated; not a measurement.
{"formula": "HgBeTe2", "space_group": "Cm", "property": "infrared spectrum", "method": {"name": "r²SCAN+rVV10, from the harmonic vibrations at Γ and the Born charges, with the response to a field in r²SCAN", "program": "dft", "known_error": "In our tests of r²SCAN on 200 measured infrared and Raman lines of 41 crystals, half of the frequencies were within 1.6% and nine in ten within 7%, soft ones worst, but no intensity was compared with a measurement."}, "notes": ["By symmetry, the optical modes are 14A′ + 7A″, seen in both Raman and infrared spectra.", "Only a few kinds of bond are examined in naming a mode's motion, so it may also stretch others.", "The lines are at their harmonic, transverse frequencies. Stability away from Γ wasn't calculated. Intensities are areas, averaged over directions and for a mole of the formula as it's written. A relative one has the largest as 100. Brackets give the direction of the field that is absorbed. Only the main shares of the kinetic energy are given.", "The values leave out spin–orbit coupling.", "The remaining notes are on the crystal's structure and ground state.", "Without spin–orbit coupling, a narrow gap in r²SCAN+rVV10 of a compound of Sb, Te, Hg or Tl can be too wide as well as too narrow.", "With spin–orbit coupling a gap in r²SCAN+rVV10 is usually too narrow, so it needn't be nearer the real one than the gap without."], "caution": "Some of these results are doubtful; see the notes after them.", "values": {"infrared_active_lines": 21, "strongest_line_cm-1": 389, "its_intensity_km_per_mol": 258, "total_intensity_km_per_mol": 1144, "highest_polar_longitudinal_frequency_cm-1": 461, "lines": [{"frequency_cm-1": 19, "symmetry": "A″ (∥ b)", "relative_intensity": 0, "raman_active": true, "kinetic_energy": "Hg 75%, Te 25%"}, {"frequency_cm-1": 32, "symmetry": "A′ (⊥ b)", "relative_intensity": 0, "raman_active": true, "kinetic_energy": "Hg 64%, Te 35%"}, {"frequency_cm-1": 40, "symmetry": "A″ (∥ b)", "relative_intensity": 6, "raman_active": true, "kinetic_energy": "Te 61%, Hg 35%"}, {"frequency_cm-1": 50, "symmetry": "A′ (⊥ b)", "relative_intensity": 2, "raman_active": true, "kinetic_energy": "Hg 73%, Te 26%"}, {"frequency_cm-1": 64, "symmetry": "A′ (⊥ b)", "relative_intensity": 9, "raman_active": true, "kinetic_energy": "Te 60%, Hg 36%"}, {"frequency_cm-1": 70, "symmetry": "A″ (∥ b)", "relative_intensity": 0, "raman_active": true, "kinetic_energy": "Te 93%"}, {"frequency_cm-1": 103, "symmetry": "A′ (⊥ b)", "relative_intensity": 15, "raman_active": true, "kinetic_energy": "Te 52%, Hg 47%"}, {"frequency_cm-1": 122, "symmetry": "A′ (⊥ b)", "relative_intensity": 3, "raman_active": true, "kinetic_energy": "Te 78%, Hg 20%"}, {"frequency_cm-1": 124, "symmetry": "A″ (∥ b)", "relative_intensity": 15, "raman_active": true, "kinetic_energy": "Te 78%, Hg 22%"}, {"frequency_cm-1": 127, "symmetry": "A″ (∥ b)", "relative_intensity": 1, "raman_active": true, "kinetic_energy": "Te 77%, Hg 23%"}, {"frequency_cm-1": 131, "symmetry": "A′ (⊥ b)", "relative_intensity": 2, "raman_active": true, "kinetic_energy": "Te 77%, Hg 23%"}, {"frequency_cm-1": 139, "symmetry": "A′ (⊥ b)", "relative_intensity": 8, "raman_active": true, "kinetic_energy": "Te 80%, Hg 20%"}, {"frequency_cm-1": 143, "symmetry": "A′ (⊥ b)", "relative_intensity": 6, "raman_active": true, "kinetic_energy": "Te 88%"}, {"frequency_cm-1": 145, "symmetry": "A′ (⊥ b)", "relative_intensity": 6, "raman_active": true, "kinetic_energy": "Te 88%"}, {"frequency_cm-1": 152, "symmetry": "A′ (⊥ b)", "relative_intensity": 0, "raman_active": true, "kinetic_energy": "Te 92%"}, {"frequency_cm-1": 364, "symmetry": "A″ (∥ b)", "relative_intensity": 26, "raman_active": true, "kinetic_energy": "Be 94%", "motion": "stretches Be–Te"}, {"frequency_cm-1": 389, "symmetry": "A″ (∥ b)", "relative_intensity": 100, "raman_active": true, "kinetic_energy": "Be 94%", "motion": "stretches Be–Te"}, {"frequency_cm-1": 418, "symmetry": "A′ (⊥ b)", "relative_intensity": 40, "raman_active": true, "kinetic_energy": "Be 95%", "motion": "stretches Be–Te"}, {"frequency_cm-1": 432, "symmetry": "A′ (⊥ b)", "relative_intensity": 85, "raman_active": true, "kinetic_energy": "Be 96%", "motion": "stretches Be–Te"}, {"frequency_cm-1": 442, "symmetry": "A′ (⊥ b)", "relative_intensity": 94, "raman_active": true, "kinetic_energy": "Be 97%", "motion": "stretches Be–Te"}, {"frequency_cm-1": 455, "symmetry": "A′ (⊥ b)", "relative_intensity": 24, "raman_active": true, "kinetic_energy": "Be 99%", "motion": "stretches Be–Te"}]}, "structure": {"cell": {"a": 14.12, "b": 4.239, "c": 7.535, "beta": 98.85}, "sites": [["Hg", "2a", 0, 0, 0], ["Hg", "2a", 0.2409, 0, 0.722], ["Be", "2a", 0.4896, 0, 0.47], ["Be", "2a", 0.7483, 0, 0.2392], ["Te", "2a", 0.2015, 0, 0.0754], ["Te", "2a", 0.4415, 0, 0.7651], ["Te", "2a", 0.6643, 0, 0.5006], ["Te", "2a", 0.9237, 0, 0.3214]], "relaxed_in": "r²SCAN+rVV10", "starting_structure": "a calculated one from the Alexandria database"}, "ground_state": {"method": "r²SCAN+rVV10", "program": "dft", "energy_above_hull_meV_per_atom": 35, "magnetic_order": "none"}, "notes_on_the_results": {"notes": ["The second strongest line, at 442 cm⁻¹, is 94% as strong as the strongest, so a small error could make them change places.", "The Born charges, as means over directions and each element's atoms, are 2.63 for Hg, 1.58 for Be and −2.11 for Te. A line's dipole needn't follow from the mean Born charges, since their principal values run from −2.75 to −1.72 for Te.", "The lowest vibration at Γ, at 19 cm⁻¹, is too near zero to tell whether the crystal would distort."]}, "run_times": {"this_property": ["r²SCAN+rVV10 finite-difference Γ-point phonons with their ground state (8 atoms, 108 k-points): 3.4 min on 16 vCPUs (Intel Xeon).", "r²SCAN DFPT permittivity and Born charges with their ground state (8 atoms, 108 k-points, 288-point k-mesh for the density and further k-points of its own for the field's response): 2.4 min on 16 vCPUs (Intel Xeon).", "Together these used 94 vCPU-minutes."]}}